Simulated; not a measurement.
{"formula": "V3OF7", "space_group": "C222_1", "property": "magnetic ordering temperature, exchange couplings and magnons", "method": {"name": "r²SCAN+U (U = 1 eV on V) fit to collinear orders' energies, with a classical Monte Carlo", "program": "The DFT code and UppASD 6.0.2", "known_error": "On oxides and fluorides with a U it was mostly too low, and came within a quarter of the measured ordering temperature for 7 of 9 in our first test but only 1 of 11 in a second, where it gave 0.1 to 2 times the measured one, and it was far too high for a ferromagnetic iodide."}, "notes": ["These values belong to the calculated collinear order, which may well not be the real one, and another order would have others.", "The couplings are from the energies of collinear orders, with the relaxed crystal held. 13 runs were made, in cells of up to 44 atoms. The k-meshes have 16 to 48 points.", "The model leaves out anisotropy, which can hold a collinear order against a small gain.", "The Curie–Weiss temperature is much rougher than an ordering temperature, and can have the wrong sign where couplings compete.", "A coupling's neighbours are the number of such pairs that an atom of its first site has, on average.", "With the same couplings, quantum spins S would have mean-field and Curie–Weiss temperatures (S + 1)/S times as large as these classical ones.", "With a U the couplings and magnons may still be too strong. Classical spins order too low, which can hide that in the temperature.", "An element's sites are numbered as they come in the structure.", "The remaining notes are on the crystal's structure and ground state.", "In our tests on five chlorides and bromides, the gap in r²SCAN with a U was up to 1.5 eV too narrow. We have tested no fluoride, whose gap may be several eV too narrow.", "r²SCAN+U can choose the wrong magnetic order, or give one to a crystal that really has none.", "With a U, an order of the d orbitals can distort a crystal far more than it really does."], "caution": "Some of these results are doubtful; see the notes after them.", "structure": {"cell": {"a": 3.952, "b": 15.006, "c": 9.809}, "sites": [["V", "4b", 0, 0.0411, 0.25], ["V", "8c", 0.0017, 0.18, 0.9259], ["O", "4b", 0, 0.7923, 0.25], ["F", "4b", 0, 0.5394, 0.25], ["F", "8c", 0.0018, 0.3023, 0.0343], ["F", "8c", 0.0044, 0.1349, 0.1159], ["F", "8c", 0.0074, 0.0526, 0.6146]], "relaxed_in": "r²SCAN+U (U = 1 eV on V)", "starting_structure": "a calculated one from the Alexandria database"}, "values": {"curie_temperature_K": null, "mean_field_temperature_K": null, "curie_weiss_temperature_K": 570, "model_keeps_the_order": false, "magnon_bandwidth_meV": null, "mean_spins_with_what_they_induce_μB": {"V1": 2.0, "V2": 2.0}, "chief_couplings": [{"pair": "V2–V2", "distance_Å": 3.23, "neighbours": 2, "J_meV": 0.34}, {"pair": "V2–V2", "distance_Å": 3.45, "neighbours": 1, "J_meV": 218.7}, {"pair": "V2–V2", "distance_Å": 3.95, "neighbours": 2, "J_meV": 2.0}, {"pair": "V1–V2", "distance_Å": 3.74, "neighbours": 2, "J_meV": -0.13}, {"pair": "V1–V2", "distance_Å": 3.8, "neighbours": 2, "J_meV": 1.0}, {"pair": "V1–V2", "distance_Å": 4.94, "neighbours": 2, "J_meV": 0.08}, {"pair": "V1–V1", "distance_Å": 3.95, "neighbours": 2, "J_meV": -4.0}]}, "ground_state": {"method": "r²SCAN+U", "program": "dft", "energy_above_hull_meV_per_atom": 82, "magnetic_order": "ferromagnetic", "kind_of_order_is_decided_in_this_method": false}, "notes_on_the_results": {"notes": ["They are fitted to E = −Σ J e·e over pairs of unit vectors, so a positive J favours parallel spins. There are 7 couplings, out to 4.9 Å, which take in those of longer bonds. The fit has no separate term for one bond within that reach, at 4.94 Å, so its coupling is either missing or taken in by others. The fit misses the energies by 0.05 meV per spin, where those energies span 150 meV per spin.", "All of one atom's couplings add up to: V1 −6.25, V2 +224 meV.", "Cooled in UppASD, the model ends in a spiral or canted state, 2.2 meV per spin below this order. That gain is 2.9% of the cooled state's energy. In that state the V1–V2 pairs at 3.80 Å that are parallel in this order have a mean cosine of +0.25, and the V1–V1 pairs at 3.95 Å that are parallel in this order have a mean cosine of −0.96.", "In a classical Monte Carlo (UppASD) it is disordered even at a twenty-fifth of the 864 K of mean field, so no ordering temperature or magnons are given. Its couplings of over a twentieth of the strongest join the spins only into small groups.", "The remaining notes are on the crystal's structure and ground state.", "The crystal's structure is within 0.1 Å of space group Cmcm.", "The crystal's relaxation began in space group Cmcm with 22 atoms in the primitive cell, and didn't keep that symmetry.", "The magnetic order is undecided, since the lowest states are too close to rank with confidence.", "The gap depends on the order: in r²SCAN+U and on the same k-points, another state, with opposed spins and no net moment, has a gap that is 0.08 eV wider."]}, "run_times": {"this_property": ["r²SCAN+U single point, 2 runs (22 atoms, 48 k-points, spin-polarised): 38 to 50 s each on 4 vCPUs (AMD EPYC).", "r²SCAN+U single point, 11 runs (spin-polarised): from 16 s to 49 s (both of those: 22 atoms, 48 k-points) on 16 vCPUs (AMD EPYC), summing to 5.5 min.", "UppASD, classical Heisenberg Monte Carlo temperature scan with the model's ground state (6 spins and 24 couplings per cell, supercells of some thousands of spins): 21 s on 16 vCPUs (AMD EPYC).", "Together these used 1.7 vCPU-hours."]}}